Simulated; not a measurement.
{"formula": "YPd2Au6", "space_group": "C2/m", "property": "optical response and colour of a metal", "method": {"name": "r²SCAN", "program": "dft", "known_error": "In our tests on 21 metals, its reflectance near 633 nm missed the measured one by 4 percentage points in the median, but by 19 to 28 in copper, TiN and AuAl₂, and in an earlier test by 38 in VN."}, "notes": ["The spectrum is that of independent particles, without local fields or spin–orbit coupling. The free electrons' damping isn't calculated, but taken as 0.1 eV. The transitions between bands are smeared by 0.1 eV, and their lifetimes, which would smooth peaks and dips, are left out.", "A reflectance is a flat surface's at normal incidence, and the colour is that of its mirror reflection in daylight. They and ε are means over polarisations. The film is free-standing and has that mean ε, and the sunlight is AM1.5G. The sphere is far smaller than the wavelength, and a value for a range is a mean over photon energy.", "r²SCAN puts the filled d bands of Au too high, so any transitions from them begin too low, in a true metal by some tenths of an eV.", "The lowest plasmon is taken as the first energy at which ε₁ rises through zero with an ε₂ under 2, or under 5 if that zero is sharp."], "structure": {"cell": {"a": 12.499, "b": 4.079, "c": 6.628, "beta": 108.65}, "sites": [["Y", "2a", 0, 0, 0], ["Pd", "4i", 0.4481, 0, 0.6692], ["Au", "4i", 0.1089, 0, 0.661], ["Au", "4i", 0.2256, 0, 0.3402], ["Au", "4i", 0.3301, 0, 0.9903]], "relaxed_in": "r²SCAN", "starting_structure": "a calculated one from the Alexandria database"}, "values": {"unscreened_plasma_energy_of_free_electrons_eV": 5.23, "least_unscreened_plasma_energy_over_polarisations_eV": 4.53, "polarisation_of_plasmon_and_onset": "in the direction in which the crystal conducts best", "lowest_plasmon_eV": null, "interband_onset_eV": null, "reflectance_percent": {"450 nm": 49, "550 nm": 53, "633 nm": 57, "650 nm": 58}, "permittivity_at_633_nm": {"ε1": -4.5, "ε2": 16}, "interband_ε2": {"0.5 eV": 65, "0.75 eV": 42, "1 eV": 35, "1.25 eV": 26, "1.5 eV": 20, "2 eV": 15, "3 eV": 12, "5 eV": 6.5}, "plasmonic_quality_−ε1/ε2_at_633_nm": 0.29, "colour_CIELAB": {"L*": 78, "a*": 2, "b*": 4, "C*": 5}, "sunlight_absorbed_by_an_opaque_piece_percent": 37, "daylight_through_a_10_nm_film_percent": 30, "width_of_hyperbolic_range_eV": 0.0, "absorption_of_a_small_sphere_in_water_um2_per_um3": {"400 to 700 nm": 20, "700 to 1350 nm": 5.4}, "mean_interband_ε2_from_800_to_2500_nm": 35}, "ground_state": {"method": "r²SCAN", "program": "dft", "energy_above_hull_meV_per_atom": 22, "magnetic_order": "none"}, "notes_on_the_results": {"notes": ["The free electrons' plasma energy is 5.23 eV (5.6 along b, 5.5 nearly perpendicular to the ab plane and 4.5 at 9° from a). The plasmon is given for light polarised in the direction in which the crystal conducts best. That polarisation's ε₁ first rises through zero at 7.95 eV, but with an ε₂ of 3.3 that is too damped to count as a plasmon. With such a loss a zero counts only if its width is under a fifth of its energy, and this one's width is 7.84 eV. That polarisation has no plasmon up to 24 eV.", "For light polarised in the direction in which the crystal conducts best, the ε₂ of the transitions between bands is already over 1 at 0.3 eV, the lowest energy that is looked at, so no onset is given.", "At 633 nm, depending on the polarisation, the reflectance runs from 54 to 59%, a contrast of 4 points by the unrounded values.", "The absorption of a small sphere of it in water has no strong, clear peak between 0.5 and 5 eV, but rises to 71 μm² per μm³ by 5 eV. The sphere's plasmon needs ε₁ near −3.5 and a small ε₂.", "From 5.69 eV to 8 eV, the highest that is looked at, ε₁ is negative for one polarisation and positive for another. But to count as hyperbolic it has to be larger in size than ε₂ in both, and no such range is 0.05 eV wide. Within that stretch it comes nearest at 6.48 eV, where ε is −0.57 + 4.5i along b and 0.44 + 4.7i nearly perpendicular to the bc plane."]}, "run_times": {"this_property": ["r²SCAN single point with independent-particle optics (9 atoms, 432 k-points, 145 bands, k·p interpolation between the k-points): 69 s on 16 vCPUs (AMD EPYC)."]}}